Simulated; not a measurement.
{"series": "The ions of CoCp(CO)L (L neutral), in the gas", "what_changes": "the ligand L", "about": "These values are gathered from the members' own records, and the series may have further members that aren't given here. A pair of members is compared in the methods that have both. The methods disagree on it if two put it in opposite orders, each by more than any stated margin, and it's otherwise too close to tell if one is within that margin. Signs are counted likewise. A percentage is null where the mean size is within the margin. Agreement between methods doesn't show that they're right.", "quantities": [{"quantity": "the vertical ionisation energy, in eV", "methods_and_checks": ["Single points in PySCF, in a triple-zeta basis with diffuse functions (quadruple zeta for CCSD(T)), on ωB97X-D3(BJ) structures, with a shared spin–orbit shift and, unless the value is vertical, zero-point energy. A member may never have been made. The check that follows covers only the members that are marked as within it. On 24 measured vertical ionisation energies of transition metals' compounds (d⁰ and d¹⁰ halides and oxides, metallocenes and two carbonyls), ωB97M-V is off by a mean of 0.22 eV (2.3%), which passes the limit of 5% that was set beforehand, as do its trends."], "members": [{"member": "CoCp(C2Me2)(CO) (L = C2Me2, 2-butyne)", "note": "The double hybrid lies 0.69 eV outside the other functionals' range for this value. Either side may be wrong, as where one determinant describes a species badly.", "ωB97M-V": 6.84, "PBE0-D3(BJ)": 6.8, "r²SCAN-D4": 7.01, "B2GP-PLYP-D3(BJ)": 7.7}, {"member": "CoCp(CO)(N2) (L = N2, dinitrogen)", "note": "It's within the check. The double hybrid lies 0.75 eV outside the other functionals' range for this value. Either side may be wrong, as where one determinant describes a species badly. In B2GP-PLYP-D3(BJ), CoCp(CO)(N2)⁺ at the neutral's structure slid away from the electronic state that it started in. Its own record has more doubts.", "ωB97M-V": 6.85, "PBE0-D3(BJ)": 6.93, "r²SCAN-D4": 7.14, "B2GP-PLYP-D3(BJ)": 7.89}, {"member": "CoCp(CO)(CNMe) (L = CNMe, methyl isocyanide)", "note": "It's within the check. The double hybrid lies 0.92 eV outside the other functionals' range for this value. Either side may be wrong, as where one determinant describes a species badly. In B2GP-PLYP-D3(BJ), CoCp(CO)(CNMe)⁺ at the neutral's structure slid away from the electronic state that it started in.", "ωB97M-V": 6.28, "PBE0-D3(BJ)": 6.32, "r²SCAN-D4": 6.51, "B2GP-PLYP-D3(BJ)": 7.42}, {"member": "CoCp(CO)(PH3) (L = PH3, phosphine)", "note": "The double hybrid lies 0.91 eV outside the other functionals' range for this value. Either side may be wrong, as where one determinant describes a species badly. In B2GP-PLYP-D3(BJ), CoCp(CO)(PH3)⁺ at the neutral's structure slid away from the electronic state that it started in.", "ωB97M-V": 6.56, "PBE0-D3(BJ)": 6.56, "r²SCAN-D4": 6.74, "B2GP-PLYP-D3(BJ)": 7.64}, {"member": "CoCp(CO)(NH3) (L = NH3, ammine)", "note": "The methods disagree on the spin of CoCp(CO)(NH3): the singlet is lower in r²SCAN-D4 and B2GP-PLYP-D3(BJ), by up to 1.28 eV. The relaxed CoCp(CO)(NH3) is taken as the triplet in every method. In the reference determinant of B2GP-PLYP-D3(BJ), CoCp(CO)(NH3)⁺ at the neutral's structure is a mixture of spins (⟨S²⟩ is 1.30, against 0.75 for a pure doublet), which makes B2GP-PLYP-D3(BJ) less sure. Its own record has more doubts.", "ωB97M-V": 6.23, "PBE0-D3(BJ)": 6.27, "r²SCAN-D4": 6.13, "B2GP-PLYP-D3(BJ)": 6.1}, {"member": "CoCp(CO)(NMe3) (L = NMe3, trimethylamine)", "note": "The methods disagree on the spin of CoCp(CO)(NMe3): the singlet is lower in r²SCAN-D4 and B2GP-PLYP-D3(BJ), by up to 1.24 eV. The relaxed CoCp(CO)(NMe3) is taken as the triplet in every method. In the reference determinant of B2GP-PLYP-D3(BJ), CoCp(CO)(NMe3)⁺ at the neutral's structure is a mixture of spins (⟨S²⟩ is 1.30, against 0.75 for a pure doublet), which makes B2GP-PLYP-D3(BJ) less sure. Its own record has more doubts.", "ωB97M-V": 6.13, "PBE0-D3(BJ)": 6.15, "r²SCAN-D4": 5.98, "B2GP-PLYP-D3(BJ)": 5.98}, {"member": "CoCp(CO)(py) (L = py, pyridine)", "note": "The methods disagree on the spin of CoCp(CO)(py): the singlet is lower in r²SCAN-D4 and B2GP-PLYP-D3(BJ), by up to 1.44 eV. The relaxed CoCp(CO)(py) is taken as the triplet in every method. In the reference determinant of B2GP-PLYP-D3(BJ), CoCp(CO)(py)⁺ at the neutral's structure is a mixture of spins (⟨S²⟩ is 1.32, against 0.75 for a pure doublet), which makes B2GP-PLYP-D3(BJ) less sure. Its own record has more doubts.", "ωB97M-V": 6.04, "PBE0-D3(BJ)": 6.08, "r²SCAN-D4": 5.94, "B2GP-PLYP-D3(BJ)": 5.9}, {"member": "CoCp(CO)(NCMe) (L = NCMe, acetonitrile)", "note": "The double hybrid lies 0.72 eV outside the other functionals' range for this value. Either side may be wrong, as where one determinant describes a species badly. In the reference determinant of B2GP-PLYP-D3(BJ), CoCp(CO)(NCMe)⁺ at the neutral's structure is a mixture of spins (⟨S²⟩ is 0.91, against 0.75 for a pure doublet), which makes B2GP-PLYP-D3(BJ) less sure. Its own record has more doubts.", "ωB97M-V": 5.73, "PBE0-D3(BJ)": 5.78, "r²SCAN-D4": 5.97, "B2GP-PLYP-D3(BJ)": 6.7}, {"member": "CoCp(CO)(OH2) (L = OH2, aqua)", "note": "The methods disagree on the spin of CoCp(CO)(OH2): the singlet is lower in B2GP-PLYP-D3(BJ), by up to 0.37 eV. The relaxed CoCp(CO)(OH2) is taken as the triplet in every method. In ωB97M-V, CoCp(CO)(OH2)⁺ at the neutral's structure is a mixture of spins (⟨S²⟩ is 0.94, against 0.75 for a pure doublet), and no energy is corrected for that. Its own record has more doubts.", "ωB97M-V": 6.71, "PBE0-D3(BJ)": 6.76, "r²SCAN-D4": 6.63, "B2GP-PLYP-D3(BJ)": 6.68}, {"member": "CoCp(CO)(thf) (L = thf, tetrahydrofuran)", "note": "The methods disagree on the spin of CoCp(CO)(thf): the singlet is lower in B2GP-PLYP-D3(BJ), by up to 0.58 eV. The relaxed CoCp(CO)(thf) is taken as the triplet in every method. In ωB97M-V, CoCp(CO)(thf)⁺ at the neutral's structure is a mixture of spins (⟨S²⟩ is 0.92, against 0.75 for a pure doublet), and no energy is corrected for that. Its own record has more doubts.", "ωB97M-V": 6.31, "PBE0-D3(BJ)": 6.35, "r²SCAN-D4": 6.21, "B2GP-PLYP-D3(BJ)": 6.2}, {"member": "CoCp(CO)(SMe2) (L = SMe2, dimethyl sulfide)", "note": "The double hybrid lies 0.80 eV outside the other functionals' range for this value. Either side may be wrong, as where one determinant describes a species badly. In B2GP-PLYP-D3(BJ), CoCp(CO)(SMe2)⁺ at the neutral's structure slid away from the electronic state that it started in. Its own record has more doubts.", "ωB97M-V": 6.14, "PBE0-D3(BJ)": 6.11, "r²SCAN-D4": 6.29, "B2GP-PLYP-D3(BJ)": 7.08}], "agreement": {"margin": 0.05, "all methods": {"on_each_member's_sign": {"agree": 11, "disagree": 0}, "on_each_pair's_order": {"agree": 38, "disagree": 9, "too_close_to_tell": 8}}, "PBE0-D3(BJ) against ωB97M-V": {"on_each_member's_sign": {"agree": 11, "disagree": 0}, "on_each_pair's_order": {"agree": 49, "disagree": 0, "too_close_to_tell": 6}, "mean_difference": 0.0264, "mean_absolute_difference_as_percent_of_the_mean_size": 0.6, "mean_absolute_difference_in_changes_between_members_as_percent_of_their_mean_size": 9.7}, "r²SCAN-D4 against ωB97M-V": {"on_each_member's_sign": {"agree": 11, "disagree": 0}, "on_each_pair's_order": {"agree": 45, "disagree": 3, "too_close_to_tell": 7}, "mean_difference": 0.0664, "mean_absolute_difference_as_percent_of_the_mean_size": 2.6, "mean_absolute_difference_in_changes_between_members_as_percent_of_their_mean_size": 46.8}, "B2GP-PLYP-D3(BJ) against ωB97M-V": {"on_each_member's_sign": {"agree": 11, "disagree": 0}, "on_each_pair's_order": {"agree": 41, "disagree": 9, "too_close_to_tell": 5}, "mean_difference": 0.497, "mean_absolute_difference_as_percent_of_the_mean_size": 9.4, "mean_absolute_difference_in_changes_between_members_as_percent_of_their_mean_size": 156.8}}}, {"quantity": "the adiabatic ionisation energy, in eV", "methods_and_checks": ["Single points in PySCF, in a triple-zeta basis with diffuse functions (quadruple zeta for CCSD(T)), on ωB97X-D3(BJ) structures, with a shared spin–orbit shift and, unless the value is vertical, zero-point energy. A member may never have been made. Each ion has the lowest form that any start reached. Other isomers weren't searched for, and may lie lower. The check that follows covers only the members that are marked as within it. On 23 measured adiabatic ionisation energies of transition metals' compounds (small oxides, carbonyls, Cp compounds and three monofluorides), ωB97M-V is off by a mean of 0.22 eV (2.9%), which passes the limit of 5% that was set beforehand, as do its trends."], "members": [{"member": "CoCp(C2Me2)(CO) (L = C2Me2, 2-butyne)", "note": "The double hybrid lies 0.86 eV outside the other functionals' range for this value. Either side may be wrong, as where one determinant describes a species badly. In the reference determinant of B2GP-PLYP-D3(BJ), CoCp(C2Me2)(CO)⁺ is a mixture of spins (⟨S²⟩ is 0.91, against 0.75 for a pure doublet), which makes B2GP-PLYP-D3(BJ) less sure.", "ωB97M-V": 6.19, "PBE0-D3(BJ)": 6.31, "r²SCAN-D4": 6.59, "B2GP-PLYP-D3(BJ)": 7.44}, {"member": "CoCp(CO)(N2) (L = N2, dinitrogen)", "note": "The double hybrid lies 0.61 eV outside the other functionals' range for this value. Either side may be wrong, as where one determinant describes a species badly. The triplet of CoCp(CO)(N2) lies too close to its singlet to be sure of its spin. Its own record has more doubts.", "ωB97M-V": 6.49, "PBE0-D3(BJ)": 6.69, "r²SCAN-D4": 7.03, "B2GP-PLYP-D3(BJ)": 7.64}, {"member": "CoCp(CO)(CNMe) (L = CNMe, methyl isocyanide)", "note": "The double hybrid lies 0.84 eV outside the other functionals' range for this value. Either side may be wrong, as where one determinant describes a species badly.", "ωB97M-V": 5.9, "PBE0-D3(BJ)": 6.05, "r²SCAN-D4": 6.37, "B2GP-PLYP-D3(BJ)": 7.2}, {"member": "CoCp(CO)(PH3) (L = PH3, phosphine)", "note": "The double hybrid lies 0.85 eV outside the other functionals' range for this value. Either side may be wrong, as where one determinant describes a species badly.", "ωB97M-V": 6.13, "PBE0-D3(BJ)": 6.2, "r²SCAN-D4": 6.49, "B2GP-PLYP-D3(BJ)": 7.34}, {"member": "CoCp(CO)(NH3) (L = NH3, ammine)", "note": "The methods disagree on the spin of CoCp(CO)(NH3): the singlet is lower in r²SCAN-D4 and B2GP-PLYP-D3(BJ), by up to 1.28 eV. The relaxed CoCp(CO)(NH3) is taken as the triplet in every method. In the reference determinant of B2GP-PLYP-D3(BJ), CoCp(CO)(NH3) is a mixture of spins (⟨S²⟩ is 2.51, against 2.00 for a pure triplet), which makes B2GP-PLYP-D3(BJ) less sure. Its own record has more doubts.", "ωB97M-V": 5.79, "PBE0-D3(BJ)": 5.85, "r²SCAN-D4": 5.73, "B2GP-PLYP-D3(BJ)": 5.43}, {"member": "CoCp(CO)(NMe3) (L = NMe3, trimethylamine)", "note": "The methods disagree on the spin of CoCp(CO)(NMe3): the singlet is lower in r²SCAN-D4 and B2GP-PLYP-D3(BJ), by up to 1.24 eV. The relaxed CoCp(CO)(NMe3) is taken as the triplet in every method. In the reference determinant of B2GP-PLYP-D3(BJ), CoCp(CO)(NMe3) is a mixture of spins (⟨S²⟩ is 2.52, against 2.00 for a pure triplet), which makes B2GP-PLYP-D3(BJ) less sure. Its own record has more doubts.", "ωB97M-V": 5.66, "PBE0-D3(BJ)": 5.73, "r²SCAN-D4": 5.58, "B2GP-PLYP-D3(BJ)": 5.3}, {"member": "CoCp(CO)(py) (L = py, pyridine)", "note": "The methods disagree on the spin of CoCp(CO)(py): the singlet is lower in r²SCAN-D4 and B2GP-PLYP-D3(BJ), by up to 1.44 eV. The relaxed CoCp(CO)(py) is taken as the triplet in every method. In the reference determinant of B2GP-PLYP-D3(BJ), CoCp(CO)(py) is a mixture of spins (⟨S²⟩ is 2.53, against 2.00 for a pure triplet), which makes B2GP-PLYP-D3(BJ) less sure. Its own record has more doubts.", "ωB97M-V": 5.51, "PBE0-D3(BJ)": 5.55, "r²SCAN-D4": 5.41, "B2GP-PLYP-D3(BJ)": 5.04}, {"member": "CoCp(CO)(NCMe) (L = NCMe, acetonitrile)", "note": "The double hybrid lies 0.76 eV outside the other functionals' range for this value. Either side may be wrong, as where one determinant describes a species badly. The triplet of CoCp(CO)(NCMe) lies too close to its singlet to be sure of its spin. Its own record has more doubts.", "ωB97M-V": 5.5, "PBE0-D3(BJ)": 5.63, "r²SCAN-D4": 5.92, "B2GP-PLYP-D3(BJ)": 6.68}, {"member": "CoCp(CO)(OH2) (L = OH2, aqua)", "note": "The methods disagree on the spin of CoCp(CO)(OH2): the singlet is lower in B2GP-PLYP-D3(BJ), by up to 0.37 eV. The relaxed CoCp(CO)(OH2) is taken as the triplet in every method. In the reference determinant of B2GP-PLYP-D3(BJ), CoCp(CO)(OH2) is a mixture of spins (⟨S²⟩ is 2.46, against 2.00 for a pure triplet), which makes B2GP-PLYP-D3(BJ) less sure. Its own record has more doubts.", "ωB97M-V": 6.14, "PBE0-D3(BJ)": 6.24, "r²SCAN-D4": 6.12, "B2GP-PLYP-D3(BJ)": 6.01}, {"member": "CoCp(CO)(thf) (L = thf, tetrahydrofuran)", "note": "The methods disagree on the spin of CoCp(CO)(thf): the singlet is lower in B2GP-PLYP-D3(BJ), by up to 0.58 eV. The relaxed CoCp(CO)(thf) is taken as the triplet in every method. In the reference determinant of B2GP-PLYP-D3(BJ), CoCp(CO)(thf) is a mixture of spins (⟨S²⟩ is 2.51, against 2.00 for a pure triplet), which makes B2GP-PLYP-D3(BJ) less sure. Its own record has more doubts.", "ωB97M-V": 5.77, "PBE0-D3(BJ)": 5.86, "r²SCAN-D4": 5.7, "B2GP-PLYP-D3(BJ)": 5.52}, {"member": "CoCp(CO)(SMe2) (L = SMe2, dimethyl sulfide)", "note": "The double hybrid lies 0.77 eV outside the other functionals' range for this value. Either side may be wrong, as where one determinant describes a species badly. The triplet of CoCp(CO)(SMe2) lies too close to its singlet to be sure of its spin.", "ωB97M-V": 5.77, "PBE0-D3(BJ)": 5.82, "r²SCAN-D4": 6.09, "B2GP-PLYP-D3(BJ)": 6.86}], "agreement": {"margin": 0.05, "all methods": {"on_each_member's_sign": {"agree": 11, "disagree": 0}, "on_each_pair's_order": {"agree": 43, "disagree": 6, "too_close_to_tell": 6}}, "PBE0-D3(BJ) against ωB97M-V": {"on_each_member's_sign": {"agree": 11, "disagree": 0}, "on_each_pair's_order": {"agree": 49, "disagree": 0, "too_close_to_tell": 6}, "mean_difference": 0.0982, "mean_absolute_difference_as_percent_of_the_mean_size": 1.7, "mean_absolute_difference_in_changes_between_members_as_percent_of_their_mean_size": 15.5}, "r²SCAN-D4 against ωB97M-V": {"on_each_member's_sign": {"agree": 11, "disagree": 0}, "on_each_pair's_order": {"agree": 44, "disagree": 4, "too_close_to_tell": 7}, "mean_difference": 0.198, "mean_absolute_difference_as_percent_of_the_mean_size": 4.4, "mean_absolute_difference_in_changes_between_members_as_percent_of_their_mean_size": 82.0}, "B2GP-PLYP-D3(BJ) against ωB97M-V": {"on_each_member's_sign": {"agree": 11, "disagree": 0}, "on_each_pair's_order": {"agree": 43, "disagree": 6, "too_close_to_tell": 6}, "mean_difference": 0.51, "mean_absolute_difference_as_percent_of_the_mean_size": 13.5, "mean_absolute_difference_in_changes_between_members_as_percent_of_their_mean_size": 242.4}}}, {"quantity": "the adiabatic electron affinity, in eV", "methods_and_checks": ["Single points in PySCF, in a triple-zeta basis with diffuse functions (quadruple zeta for CCSD(T)), on ωB97X-D3(BJ) structures, with a shared spin–orbit shift and, unless the value is vertical, zero-point energy. A member may never have been made. Each ion has the lowest form that any start reached. Other isomers weren't searched for, and may lie lower. The check that follows covers only the members that are marked as within it. On 36 measured adiabatic electron affinities of transition metals' compounds (mostly oxides and carbonyls, with only two halides), ωB97M-V is off by a mean of 0.20 eV (9.8%), which passes the limit of 12% that was set beforehand, as do its trends."], "members": [{"member": "CoCp(C2Me2)(CO) (L = C2Me2, 2-butyne)", "note": "CoCp(C2Me2)(CO)⁻ has 1 new C–C contact at a bonding distance (1.48 Å). So this value isn't comparable with an intact ion's. The double hybrid lies 1.33 eV outside the other functionals' range for this value. Either side may be wrong, as where one determinant describes a species badly. In the reference determinant of B2GP-PLYP-D3(BJ), CoCp(C2Me2)(CO)⁻ is a mixture of spins (⟨S²⟩ is 0.93, against 0.75 for a pure doublet), which makes B2GP-PLYP-D3(BJ) less sure.", "ωB97M-V": 0.94, "PBE0-D3(BJ)": 1.06, "r²SCAN-D4": 0.7, "B2GP-PLYP-D3(BJ)": -0.63}, {"member": "CoCp(CO)(N2) (L = N2, dinitrogen)", "note": "CoCp(CO)(N2)⁻ has 1 stretched or broken Co–N bond (3.95 Å). Without the long bond, its pieces are C6H5CoO (Hirshfeld charge -0.99) and N2 (Hirshfeld charge -0.01). So this value isn't comparable with an intact ion's. In PBE0-D3(BJ) and r²SCAN-D4 the first search's form of CoCp(CO)(N2)⁻ is lower than the one given, by up to 0.44 eV. The double hybrid lies 1.03 eV outside the other functionals' range for this value. Either side may be wrong, as where one determinant describes a species badly. Its own record has more doubts.", "ωB97M-V": 0.82, "PBE0-D3(BJ)": 0.66, "B2GP-PLYP-D3(BJ)": -0.66}, {"member": "CoCp(CO)(CNMe) (L = CNMe, methyl isocyanide)", "note": "The double hybrid lies 2.14 eV outside the other functionals' range for this value. Either side may be wrong, as where one determinant describes a species badly. In ωB97M-V, CoCp(CO)(CNMe)⁻ is a mixture of spins (⟨S²⟩ is 1.36, against 0.75 for a pure doublet), and no energy is corrected for that.", "ωB97M-V": 0.2, "PBE0-D3(BJ)": 0.28, "r²SCAN-D4": 0.26, "B2GP-PLYP-D3(BJ)": -1.94}, {"member": "CoCp(CO)(PH3) (L = PH3, phosphine)", "note": "The double hybrid lies 1.25 eV outside the other functionals' range for this value. Either side may be wrong, as where one determinant describes a species badly. In ωB97M-V, CoCp(CO)(PH3)⁻ is a mixture of spins (⟨S²⟩ is 1.02, against 0.75 for a pure doublet), and no energy is corrected for that.", "ωB97M-V": 0.32, "PBE0-D3(BJ)": 0.41, "r²SCAN-D4": 0.39, "B2GP-PLYP-D3(BJ)": -0.92}, {"member": "CoCp(CO)(NH3) (L = NH3, ammine)", "note": "CoCp(CO)(NH3)⁻ has 1 stretched or broken Co–N bond (3.77 Å). Without the long bond, its pieces are C6H5CoO (Hirshfeld charge -0.95) and NH3 (Hirshfeld charge -0.05). So this value isn't comparable with an intact ion's. The methods disagree on the spin of CoCp(CO)(NH3): the singlet is lower in r²SCAN-D4 and B2GP-PLYP-D3(BJ), by up to 1.28 eV. The relaxed CoCp(CO)(NH3) is taken as the triplet in every method. In the reference determinant of B2GP-PLYP-D3(BJ), CoCp(CO)(NH3) is a mixture of spins (⟨S²⟩ is 2.51, against 2.00 for a pure triplet), which makes B2GP-PLYP-D3(BJ) less sure. Its own record has more doubts.", "ωB97M-V": 0.54, "PBE0-D3(BJ)": 0.55, "r²SCAN-D4": 0.8, "B2GP-PLYP-D3(BJ)": 0.75}, {"member": "CoCp(CO)(NMe3) (L = NMe3, trimethylamine)", "note": "CoCp(CO)(NMe3)⁻ has 1 stretched or broken Co–N bond (4.40 Å). Without the long bond, its pieces are C6H5CoO (Hirshfeld charge -0.94) and C3H9N (Hirshfeld charge -0.06). So this value isn't comparable with an intact ion's. The methods disagree on the spin of CoCp(CO)(NMe3): the singlet is lower in r²SCAN-D4 and B2GP-PLYP-D3(BJ), by up to 1.24 eV. The relaxed CoCp(CO)(NMe3) is taken as the triplet in every method. In the reference determinant of B2GP-PLYP-D3(BJ), CoCp(CO)(NMe3) is a mixture of spins (⟨S²⟩ is 2.52, against 2.00 for a pure triplet), which makes B2GP-PLYP-D3(BJ) less sure. Its own record has more doubts.", "ωB97M-V": 0.41, "PBE0-D3(BJ)": 0.46, "r²SCAN-D4": 0.69, "B2GP-PLYP-D3(BJ)": 0.59}, {"member": "CoCp(CO)(py) (L = py, pyridine)", "note": "The methods disagree on the spin of CoCp(CO)(py): the singlet is lower in r²SCAN-D4 and B2GP-PLYP-D3(BJ), by up to 1.44 eV. The relaxed CoCp(CO)(py) is taken as the triplet in every method. In the reference determinant of B2GP-PLYP-D3(BJ), CoCp(CO)(py) is a mixture of spins (⟨S²⟩ is 2.53, against 2.00 for a pure triplet), which makes B2GP-PLYP-D3(BJ) less sure. Its own record has more doubts.", "ωB97M-V": 0.56, "PBE0-D3(BJ)": 0.7, "r²SCAN-D4": 0.95, "B2GP-PLYP-D3(BJ)": 0.31}, {"member": "CoCp(CO)(NCMe) (L = NCMe, acetonitrile)", "note": "CoCp(CO)(NCMe)⁻ has 1 stretched or broken Co–N bond (3.08 Å), 1 stretched or broken C–C bond (3.32 Å), 1 new Co–C contact at a bonding distance (1.91 Å) and 1 new C–C contact at a bonding distance (1.53 Å). So this value isn't comparable with an intact ion's. That form came from a start with a ligand already split, which anions with most other ligands didn't have. The double hybrid lies 0.94 eV outside the other functionals' range for this value. Either side may be wrong, as where one determinant describes a species badly. The triplet of CoCp(CO)(NCMe) lies too close to its singlet to be sure of its spin.", "ωB97M-V": 1.71, "PBE0-D3(BJ)": 1.6, "r²SCAN-D4": 1.41, "B2GP-PLYP-D3(BJ)": 0.47}, {"member": "CoCp(CO)(OH2) (L = OH2, aqua)", "note": "CoCp(CO)(OH2)⁻ has 1 stretched or broken Co–O bond (3.51 Å). Without the long bond, its pieces are C6H5CoO (Hirshfeld charge -0.91) and OH2 (Hirshfeld charge -0.09). So this value isn't comparable with an intact ion's. The methods disagree on the spin of CoCp(CO)(OH2): the singlet is lower in B2GP-PLYP-D3(BJ), by up to 0.37 eV. The relaxed CoCp(CO)(OH2) is taken as the triplet in every method. In the reference determinant of B2GP-PLYP-D3(BJ), CoCp(CO)(OH2) is a mixture of spins (⟨S²⟩ is 2.46, against 2.00 for a pure triplet), which makes B2GP-PLYP-D3(BJ) less sure. Its own record has more doubts.", "ωB97M-V": 0.95, "PBE0-D3(BJ)": 0.99, "r²SCAN-D4": 1.24, "B2GP-PLYP-D3(BJ)": 1.1}, {"member": "CoCp(CO)(thf) (L = thf, tetrahydrofuran)", "note": "CoCp(CO)(thf)⁻ has 1 stretched or broken Co–O bond (4.44 Å). Without the long bond, its pieces are C6H5CoO (Hirshfeld charge -0.91) and C4H8O (Hirshfeld charge -0.09). So this value isn't comparable with an intact ion's. The methods disagree on the spin of CoCp(CO)(thf): the singlet is lower in B2GP-PLYP-D3(BJ), by up to 0.58 eV. The relaxed CoCp(CO)(thf) is taken as the triplet in every method. In the reference determinant of B2GP-PLYP-D3(BJ), CoCp(CO)(thf) is a mixture of spins (⟨S²⟩ is 2.51, against 2.00 for a pure triplet), which makes B2GP-PLYP-D3(BJ) less sure. Its own record has more doubts.", "ωB97M-V": 0.69, "PBE0-D3(BJ)": 0.72, "r²SCAN-D4": 0.95, "B2GP-PLYP-D3(BJ)": 0.85}, {"member": "CoCp(CO)(SMe2) (L = SMe2, dimethyl sulfide)", "note": "CoCp(CO)(SMe2)⁻ has 1 stretched or broken C–S bond (3.38 Å) and 1 new C–C contact at a bonding distance (1.53 Å). So this value isn't comparable with an intact ion's. That form came from a start with a ligand already split, which anions with most other ligands didn't have. The double hybrid lies 1.26 eV outside the other functionals' range for this value. Either side may be wrong, as where one determinant describes a species badly. The triplet of CoCp(CO)(SMe2) lies too close to its singlet to be sure of its spin. Its own record has more doubts.", "ωB97M-V": 1.49, "PBE0-D3(BJ)": 1.46, "r²SCAN-D4": 1.24, "B2GP-PLYP-D3(BJ)": -0.02}]}, {"quantity": "the peak of the total cross section for ionisation by electrons, in Å²", "methods_and_checks": ["The binary-encounter-Bethe (BEB) model, on PySCF's Hartree–Fock orbitals with its threshold moved to DFT's ionisation energy, or on G₀W₀'s levels from ωB97X-D3(BJ). Both have core potentials beyond Ne. On 1 measured peak cross section of a transition metal's compound, BEB on Hartree–Fock's levels is off by 0.30 Å² (2.0%), but that is too few to judge."], "members": [{"member": "CoCp(C2Me2)(CO) (L = C2Me2, 2-butyne)", "BEB on Hartree–Fock's levels": 25.7, "BEB on G₀W₀'s levels": 30.0}, {"member": "CoCp(CO)(N2) (L = N2, dinitrogen)", "note": "The triplet of CoCp(CO)(N2) lies too close to its singlet to be sure of its spin.", "BEB on Hartree–Fock's levels": 18.5, "BEB on G₀W₀'s levels": 22.0}, {"member": "CoCp(CO)(CNMe) (L = CNMe, methyl isocyanide)", "BEB on Hartree–Fock's levels": 22.3, "BEB on G₀W₀'s levels": 26.8}, {"member": "CoCp(CO)(PH3) (L = PH3, phosphine)", "BEB on Hartree–Fock's levels": 20.4, "BEB on G₀W₀'s levels": 24.4}, {"member": "CoCp(CO)(NH3) (L = NH3, ammine)", "note": "The methods disagree on the spin of CoCp(CO)(NH3): the singlet is lower in r²SCAN-D4 and B2GP-PLYP-D3(BJ), by up to 1.28 eV. The relaxed CoCp(CO)(NH3) is taken as the triplet in every method. In the reference determinant of B2GP-PLYP-D3(BJ), CoCp(CO)(NH3) is a mixture of spins (⟨S²⟩ is 2.51, against 2.00 for a pure triplet), which makes B2GP-PLYP-D3(BJ) less sure.", "BEB on Hartree–Fock's levels": 19.7, "BEB on G₀W₀'s levels": 23.5}, {"member": "CoCp(CO)(NMe3) (L = NMe3, trimethylamine)", "note": "Hartree–Fock's electronic state is only partly like DFT's, so the sum on its levels is rougher than usual. The methods disagree on the spin of CoCp(CO)(NMe3): the singlet is lower in r²SCAN-D4 and B2GP-PLYP-D3(BJ), by up to 1.24 eV. The relaxed CoCp(CO)(NMe3) is taken as the triplet in every method. Its own record has more doubts.", "BEB on Hartree–Fock's levels": 26.0, "BEB on G₀W₀'s levels": 31.5}, {"member": "CoCp(CO)(py) (L = py, pyridine)", "note": "The methods disagree on the spin of CoCp(CO)(py): the singlet is lower in r²SCAN-D4 and B2GP-PLYP-D3(BJ), by up to 1.44 eV. The relaxed CoCp(CO)(py) is taken as the triplet in every method. In the reference determinant of B2GP-PLYP-D3(BJ), CoCp(CO)(py) is a mixture of spins (⟨S²⟩ is 2.53, against 2.00 for a pure triplet), which makes B2GP-PLYP-D3(BJ) less sure.", "BEB on Hartree–Fock's levels": 27.8, "BEB on G₀W₀'s levels": 33.3}, {"member": "CoCp(CO)(NCMe) (L = NCMe, acetonitrile)", "note": "The triplet of CoCp(CO)(NCMe) lies too close to its singlet to be sure of its spin.", "BEB on Hartree–Fock's levels": 23.0, "BEB on G₀W₀'s levels": 27.3}, {"member": "CoCp(CO)(OH2) (L = OH2, aqua)", "note": "The methods disagree on the spin of CoCp(CO)(OH2): the singlet is lower in B2GP-PLYP-D3(BJ), by up to 0.37 eV. The relaxed CoCp(CO)(OH2) is taken as the triplet in every method. In the reference determinant of B2GP-PLYP-D3(BJ), CoCp(CO)(OH2) is a mixture of spins (⟨S²⟩ is 2.46, against 2.00 for a pure triplet), which makes B2GP-PLYP-D3(BJ) less sure.", "BEB on Hartree–Fock's levels": 18.6, "BEB on G₀W₀'s levels": 22.3}, {"member": "CoCp(CO)(thf) (L = thf, tetrahydrofuran)", "note": "The methods disagree on the spin of CoCp(CO)(thf): the singlet is lower in B2GP-PLYP-D3(BJ), by up to 0.58 eV. The relaxed CoCp(CO)(thf) is taken as the triplet in every method. In the reference determinant of B2GP-PLYP-D3(BJ), CoCp(CO)(thf) is a mixture of spins (⟨S²⟩ is 2.51, against 2.00 for a pure triplet), which makes B2GP-PLYP-D3(BJ) less sure.", "BEB on Hartree–Fock's levels": 27.3, "BEB on G₀W₀'s levels": 32.5}, {"member": "CoCp(CO)(SMe2) (L = SMe2, dimethyl sulfide)", "note": "The triplet of CoCp(CO)(SMe2) lies too close to its singlet to be sure of its spin.", "BEB on Hartree–Fock's levels": 25.2, "BEB on G₀W₀'s levels": 30.2}], "agreement": {"BEB on G₀W₀'s levels against BEB on Hartree–Fock's levels": {"on_each_member's_sign": {"agree": 11, "disagree": 0}, "on_each_pair's_order": {"agree": 54, "disagree": 1}, "mean_difference": 4.48, "mean_absolute_difference_as_percent_of_the_mean_size": 19.4, "mean_absolute_difference_in_changes_between_members_as_percent_of_their_mean_size": 20.8}}}, {"quantity": "the mean static electronic polarisability, in Å³", "methods_and_checks": ["ωB97M-V without its VV10 term, in PySCF, with all electrons in x2c-TZVPPall and diffuse functions. The polarisability is the electronic part alone, from the dipole in small static fields. The check that follows covers only the members that are marked as within it. On 16 measured polarisabilities (of hydrides, halides, three metallocenes and OsO4), ωB97M-V is off by a mean of 0.31 Å³ (3.6%), which passes the limit of 6% that was set beforehand, as do its trends."], "members": [{"member": "CoCp(C2Me2)(CO) (L = C2Me2, 2-butyne)", "ωB97M-V": 21.1}, {"member": "CoCp(CO)(N2) (L = N2, dinitrogen)", "note": "The triplet of CoCp(CO)(N2) lies too close to its singlet to be sure of its spin.", "ωB97M-V": 16.4}, {"member": "CoCp(CO)(CNMe) (L = CNMe, methyl isocyanide)", "ωB97M-V": 19.6}, {"member": "CoCp(CO)(PH3) (L = PH3, phosphine)", "ωB97M-V": 18.0}, {"member": "CoCp(CO)(NH3) (L = NH3, ammine)", "note": "The methods disagree on the spin of CoCp(CO)(NH3): the singlet is lower in r²SCAN-D4 and B2GP-PLYP-D3(BJ), by up to 1.28 eV. The relaxed CoCp(CO)(NH3) is taken as the triplet in every method. In the reference determinant of B2GP-PLYP-D3(BJ), CoCp(CO)(NH3) is a mixture of spins (⟨S²⟩ is 2.51, against 2.00 for a pure triplet), which makes B2GP-PLYP-D3(BJ) less sure.", "ωB97M-V": 16.5}, {"member": "CoCp(CO)(NMe3) (L = NMe3, trimethylamine)", "note": "The methods disagree on the spin of CoCp(CO)(NMe3): the singlet is lower in r²SCAN-D4 and B2GP-PLYP-D3(BJ), by up to 1.24 eV. The relaxed CoCp(CO)(NMe3) is taken as the triplet in every method. In the reference determinant of B2GP-PLYP-D3(BJ), CoCp(CO)(NMe3) is a mixture of spins (⟨S²⟩ is 2.52, against 2.00 for a pure triplet), which makes B2GP-PLYP-D3(BJ) less sure.", "ωB97M-V": 21.3}, {"member": "CoCp(CO)(py) (L = py, pyridine)", "note": "The methods disagree on the spin of CoCp(CO)(py): the singlet is lower in r²SCAN-D4 and B2GP-PLYP-D3(BJ), by up to 1.44 eV. The relaxed CoCp(CO)(py) is taken as the triplet in every method. In the reference determinant of B2GP-PLYP-D3(BJ), CoCp(CO)(py) is a mixture of spins (⟨S²⟩ is 2.53, against 2.00 for a pure triplet), which makes B2GP-PLYP-D3(BJ) less sure.", "ωB97M-V": 24.0}, {"member": "CoCp(CO)(NCMe) (L = NCMe, acetonitrile)", "note": "The triplet of CoCp(CO)(NCMe) lies too close to its singlet to be sure of its spin.", "ωB97M-V": 19.7}, {"member": "CoCp(CO)(OH2) (L = OH2, aqua)", "note": "The methods disagree on the spin of CoCp(CO)(OH2): the singlet is lower in B2GP-PLYP-D3(BJ), by up to 0.37 eV. The relaxed CoCp(CO)(OH2) is taken as the triplet in every method. In the reference determinant of B2GP-PLYP-D3(BJ), CoCp(CO)(OH2) is a mixture of spins (⟨S²⟩ is 2.46, against 2.00 for a pure triplet), which makes B2GP-PLYP-D3(BJ) less sure.", "ωB97M-V": 15.8}, {"member": "CoCp(CO)(thf) (L = thf, tetrahydrofuran)", "note": "The methods disagree on the spin of CoCp(CO)(thf): the singlet is lower in B2GP-PLYP-D3(BJ), by up to 0.58 eV. The relaxed CoCp(CO)(thf) is taken as the triplet in every method. In the reference determinant of B2GP-PLYP-D3(BJ), CoCp(CO)(thf) is a mixture of spins (⟨S²⟩ is 2.51, against 2.00 for a pure triplet), which makes B2GP-PLYP-D3(BJ) less sure.", "ωB97M-V": 21.9}, {"member": "CoCp(CO)(SMe2) (L = SMe2, dimethyl sulfide)", "note": "The triplet of CoCp(CO)(SMe2) lies too close to its singlet to be sure of its spin.", "ωB97M-V": 21.2}]}]}